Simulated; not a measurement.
{"formula": "ZnSnO3", "space_group": "R3c", "property": "point defect", "of": {"defect": "F on O's site"}, "method": {"name": "r²SCAN supercell at one k-point, searched from several starting structures in PBEsol, corrected for its size, and set against HSE06's band edges", "program": "VASP 6.6.1, with our DFT code for the band edges and the permittivity, and pydefect 0.10.1 for the correction", "known_error": "Twenty donors' levels were 0.15 eV from measured ones on average, but the seven deeper than 0.1 eV were 0.4 off and the worst 1.4; formation energies were 0.5 eV off for Schottky and Frenkel pairs, nearly all in halides, and a like calculation of neutral oxygen vacancies was 0.8 eV off."}, "notes": ["Charges from +1 to −1 were calculated, in a supercell of 80 atoms whose images lie 10.5 Å apart. There, at one mean-value k-point, away from Γ, VASP relaxed eight defect structures with PBEsol, and then, with r²SCAN, the best at each charge that the defect held. A relaxation stops, often at its first step in the second functional, once it is predicted to gain under 4 meV more in the first or 8 meV in the second, and that gain is counted. One that runs out of steps may have up to 50 meV left. The size correction (after Kumagai and Oba) uses a static permittivity of 13 to 22 by axis.", "The remaining notes are on the crystal's structure and ground state.", "The gap of an oxide of Zn, Cd, In or tetravalent Sn in r²SCAN is often half the real one."], "caution": "Some of these results are doubtful; see the notes after them.", "values": {"host_band_gap_eV": 3.14, "stable_charges": [1, 0], "transition_levels": [{"charges": "+1/0", "above_valence_band_eV": 3.13, "below_conduction_band_eV": 0.01, "kind": "shallow donor"}], "formation_energy_with_fermi_level_at_valence_band_top_eV": {"+1": -2.63, "0": 0.5}, "formation_energy_with_fermi_level_in_mid_gap_eV": -1.05, "growth_for_these_energies": {"favours_the_defect": "most", "chemical_potentials_from_elements_at_0_K_eV": {"F": -3.65, "O": -2.8}, "in_equilibrium_with": ["the phases into which the crystal would decompose, in its place", "elemental Sn", "solid SnO₂ from the Materials Project", "solid ZnF₂ from the Materials Project"]}}, "structure": {"cell": {"a": 5.27, "c": 14.02}, "sites": [["Zn", "6a", 0, 0, 0], ["Sn", "6a", 0, 0, 0.2179], ["O", "18b", 0.0358, 0.3569, 0.2876]], "relaxed_in": "r²SCAN", "starting_structure": "a calculated one from the Materials Project"}, "ground_state": {"method": "r²SCAN", "program": "our DFT code", "energy_above_hull_meV_per_atom": 32, "magnetic_order": "none"}, "notes_on_the_results": {"notes": ["Aligned by the mean electrostatic potential, HSE06's valence-band top lies 0.94 eV below r²SCAN's, and its conduction-band bottom 0.19 eV above r²SCAN's, whose gap is 2.01 eV with the supercell's settings. These values leave out spin–orbit coupling, which hardly changes the ground state's gap. Unless it is said below, a deep level stays put while those edges move, so its depth changes by that edge's shift.", "The level (+1/0) is shallow: no deeper state of its electron was found by a search that began in PBEsol, and a hydrogen-like model with a calculated band mass of 0.23 free-electron masses binds it by roughly 0.013 eV.", "At a charge of +1, it has 2 Sn at 2.14 to 2.25 Å and 2 Zn at 2.15 to 2.55 Å, where O had 2 Zn at 1.99 to 2.33 Å and 2 Sn at 2.04 to 2.10 Å.", "These energies put the crystal 32 meV per atom above its competing phases of other formulas, so it is taken as level with them, which narrows the chemical potentials' range or fixes them.", "At a charge of −1 the extra electrons spread widely from each of the search's usual starting structures that settled in PBEsol, whose conduction band lies too low. So four distorted starting structures were relaxed again at a k-point where that band lies 0.81 eV higher. None gave a settled structure with those electrons localised in the gap. A DX centre isn't ruled out.", "F₂ and O₂ are taken as no richer than at 1000 K and 1 bar, and all else is at 0 K. With the Fermi level less than 2.63 eV above the valence-band top its energy is below zero, so it would form until it had pushed the Fermi level back.", "Only the nearest neighbours are listed, so longer bonds may be left out. HSE06 often makes so wide a gap too narrow, by a few tenths of an eV or, in the widest, by over 2 eV, so levels may lie further from one edge or both than is given, and one just inside the true gap may be missed. The edges' error also passes into the formation energies of charged states, and of those with a shallow or localised carrier.", "The remaining notes are on the crystal's structure and ground state.", "Only estimates put some other structures of this formula higher, so one may still be lower. They rest partly on a stored DFT result in VASP's r²SCAN+rVV10, shifted by a fit to the scale of our DFT code's r²SCAN, and partly on a structure that a learned potential relaxed, and DFT didn't."]}, "run_times": {"this_property": ["Our DFT code, r²SCAN single point (10 atoms, 108 k-points): 4 s on 4 vCPUs (AMD EPYC).", "Our DFT code, HSE06 single point (10 atoms, 108 k-points): 14 s on 16 vCPUs (Intel Xeon).", "Our DFT code, r²SCAN single point with band energies (10 atoms, 196 k-points, bands at 4 k-points): 5 s on 4 vCPUs (AMD EPYC).", "Our DFT code, r²SCAN DFPT Γ-point phonons, permittivity and Born charges with their ground state (10 atoms, 5×5×5 k-mesh, further k-points of its own for the field's response): 28 s on 16 vCPUs (AMD EPYC).", "pydefect, finite-size charge corrections, 8 runs: 2 s each on 4 vCPUs, summing to 16 s.", "Its runs, timed or not, include those on the perfect crystal, and any on an element, but not those behind its hull of competing phases."]}}